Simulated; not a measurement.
{"formula": "Cs2KRuCl6", "space_group": "Fm-3m", "property": "orbital make-up of the electronic states", "method": {"name": "r²SCAN+rVV10, with Löwdin's projections of the states", "program": "our DFT code", "known_error": "In our tests on 61 crystals, our DFT code and VASP agreed within 0.05 eV on a centre and 1 point on a share nine times in ten, but another choice of orbitals often changes a share by 10 to 60% of itself, and typically moves a centre by 0.1 eV, or by 0.3 for an early metal's d and 0.7 for a metal's p."}, "notes": ["Our DFT code projects the states on free atoms' orbitals, made orthogonal by Löwdin's method, and our own script averages over energy, so counts and shares are approximate.", "A shell's centre is the mean energy of the middle 80% of its filled states, over all its element's atoms, and its marks are the means around their 10% and 90% points. Its count includes its share of the bonds, so a formally empty shell has one too.", "Energies are from the valence-band top, and states are counted down to −12 eV, or −17 for Cs 5p, K 3p and Cl 3p. A shell may have gaps between its marks, so its centre is a mean and needn't be a level. Weight in a distant band can pull a mark far out, and the centre too.", "The shares of the highest filled and the lowest empty state are means over any states that are degenerate with them. Those within 0.3 eV can differ, since a flatter band nearby can outweigh that state.", "The rest of the states lies in shells that aren't named, such as most elements' outer s, or in no orbital, as between the atoms. Most metals' empty p shells aren't projected on, so their neighbours' counts and shares take in part of that weight.", "The empty d shell of Cs isn't projected on, so the other atoms' shares take in part of that weight.", "These states are calculated without spin–orbit coupling, which would split Cs 5p.", "The remaining notes are on the crystal's structure and ground state.", "Without a U, the gap in r²SCAN+rVV10 of a compound with moments on an open d shell can be several times too narrow.", "r²SCAN+rVV10 can choose the wrong magnetic order, or give one to a crystal that really has none."], "caution": "The crystal's structure or ground state is in some doubt; see the notes after the results.", "values": {"filled_shells": {"Cs 5p": {"electrons_per_atom": 6.0, "centre_eV": -7.74, "lower_mark_eV": -7.8, "upper_mark_eV": -7.6}, "K 3p": {"electrons_per_atom": 6.0, "centre_eV": -13.11, "lower_mark_eV": -13.4, "upper_mark_eV": -13.1}, "Ru 4d": {"electrons_per_atom": 6.5, "centre_eV": -2.37, "lower_mark_eV": -4.8, "upper_mark_eV": -0.1}, "Cl 3p": {"electrons_per_atom": 5.6, "centre_eV": -3.12, "lower_mark_eV": -4.8, "upper_mark_eV": -1.9}}, "shares_within_0.3_eV_of_the_valence_band_top_percent": {"Ru 4d": 72, "Cl 3p": 25, "the rest": 3}, "shares_within_0.3_eV_of_the_conduction_band_bottom_percent": {"Ru 4d": 78, "Cl 3p": 19, "the rest": 3}, "shares_of_the_highest_filled_state_percent": {"Ru 4d": 71, "Cl 3p": 28, "the rest": 2}, "shares_of_the_lowest_empty_state_percent": {"Ru 4d": 78, "Cl 3p": 17, "the rest": 4}, "other_spins_edge_below_the_valence_band_top_eV": 0.36, "other_spins_edge_above_the_conduction_band_bottom_eV": 1.2, "top_and_bottom_have_opposite_spins": false}, "structure": {"cell": {"a": 10.57}, "sites": [["Cs", "8c", 0.25, 0.25, 0.25], ["K", "4a", 0, 0, 0], ["Ru", "4b", 0.5, 0.5, 0.5], ["Cl", "24e", 0.2761, 0, 0]], "relaxed_in": "r²SCAN+rVV10", "starting_structure": "a calculated one from the Alexandria database"}, "ground_state": {"method": "r²SCAN+rVV10", "program": "our DFT code", "energy_above_hull_meV_per_atom": 11, "magnetic_order": "ferromagnetic", "kind_of_order_is_decided_in_this_method": false}, "notes_on_the_results": {"notes": ["The highest energy at which Cs 5p holds most of the states is −7.64 eV, and the next band begins 2.25 eV above that. The highest energy at which K 3p holds most of the states is −13.09 eV, and the next band begins 5.15 eV above that.", "The remaining notes are on the crystal's structure and ground state.", "A distortion to a lower symmetry shifts atoms by up to 0.01 Å, which is averaged out in the structure that is given.", "The ground state leaves out spin–orbit coupling, which is strong on Ru, and can change or remove the moments, and with them the order and any gap."]}, "run_times": {"this_property": ["Our DFT code, r²SCAN+rVV10 single point with density of states, with its SCF unconverged (40 atoms, 48 k-points, 320-point k-mesh for the density of states, spin-polarised): 13 min on 16 vCPUs (Intel Xeon).", "Our DFT code, r²SCAN+rVV10 single point with density of states (40 atoms, 48 k-points, 320-point k-mesh for the density of states, spin-polarised): 26 min on 32 vCPUs (Intel Xeon).", "Together these used 17 vCPU-hours."]}}